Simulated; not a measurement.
{"series": "Core levels of the products of the adsorption of SiMeCl3 on the close-packed faces of bare metals", "what_changes": "the metal", "about": "These values are gathered from the members' own records, and the series may have further members that aren't given here. A pair of members is compared in the methods that have both. The methods disagree on it if two put it in opposite orders, each by more than any stated margin, and it's otherwise too close to tell if one is within that margin. Signs are counted likewise. A percentage is null where the mean size is within the margin. Agreement between methods doesn't show that they're right.", "quantities": [{"quantity": "Si 2p3/2 binding energy from the Fermi level, in eV", "methods_and_checks": ["Plane-wave PAW DFT in VASP 6.6.1, as the difference of total energies with and without a core hole, corrected on a surface for the hole's periodic images. Each functional takes the same structure, which r²SCAN+rVV10 in our DFT code relaxed, mostly from a learned potential's proposal. Each element's binding energies are tied to one measured line, so the functionals' agreement on their size shows little, and it's their changes between members that test them. The runs have a frozen core, and on our test molecules r²SCAN's 2p shifts of Al, Si, P and S were on average 6 to 7% larger than all-electron PySCF's, by up to 0.6 eV, and some metals' were off by as large a share or more. A small shift whose initial- and final-state parts nearly cancel can be off by a larger one. A member with unlike atoms of an element gives the sort that its note names. Unless the quantity names an element, that atom can be of another element from one member to the next, as the one that binds comes first. Outside metals each face has its own zero, its vacuum level, so a change of binding energy between faces includes that of their potentials, and spectra wouldn't show it as it stands. Members can differ in their site and coverage, and their own records have the known errors."], "members": [{"member": "bare Cu(111)", "note": "2p3/2 of Si in CH3Cl2Si, bonded to C and 2 Cl, and to Cu of the surface; its sort is unchecked against measurements", "r²SCAN": 100.87, "RPBE": 100.86, "PBEsol": 100.88}, {"member": "bare Mo(110)", "note": "2p3/2 of Si in CH3Si, bonded to C, and to 4 Mo of the surface; its sort is unchecked against measurements", "r²SCAN": 98.72, "RPBE": 98.83, "PBEsol": 98.97}, {"member": "bare Ru(0001)", "note": "2p3/2 of Si in CH3Cl2Si, bonded to C and 2 Cl, and to Ru of the surface; its sort is unchecked against measurements", "r²SCAN": 100.84, "RPBE": 100.82, "PBEsol": 100.84}, {"member": "bare Rh(111)", "note": "2p3/2 of Si in CH3Cl2Si, bonded to C and 2 Cl, and to Rh of the surface; its sort is unchecked against measurements", "r²SCAN": 100.89, "RPBE": 100.86, "PBEsol": 100.87}, {"member": "bare Ir(111)", "note": "2p3/2 of Si in CH3Cl2Si, bonded to C and 2 Cl, and to Ir of the surface; its sort is unchecked against measurements", "r²SCAN": 100.7, "RPBE": 100.69, "PBEsol": 100.69}], "agreement": {"margin": 0.1, "all methods": {"on_each_member's_sign": {"agree": 5, "disagree": 0}, "on_each_pair's_order": {"agree": 7, "disagree": 0, "too_close_to_tell": 3}}, "RPBE against r²SCAN": {"on_each_member's_sign": {"agree": 5, "disagree": 0}, "on_each_pair's_order": {"agree": 7, "disagree": 0, "too_close_to_tell": 3}, "mean_difference": 0.008, "mean_absolute_difference_as_percent_of_the_mean_size": 0.0, "mean_absolute_difference_in_changes_between_members_as_percent_of_their_mean_size": 6.4}, "PBEsol against r²SCAN": {"on_each_member's_sign": {"agree": 5, "disagree": 0}, "on_each_pair's_order": {"agree": 7, "disagree": 0, "too_close_to_tell": 3}, "mean_difference": 0.046, "mean_absolute_difference_as_percent_of_the_mean_size": 0.1, "mean_absolute_difference_in_changes_between_members_as_percent_of_their_mean_size": 12.4}}}, {"quantity": "shift from free SiMeCl3's Si bonded to C and 3 Cl, in eV", "methods_and_checks": ["Plane-wave PAW DFT in VASP 6.6.1, as the difference of total energies with and without a core hole, corrected on a surface for the hole's periodic images. Each functional takes the same structure, which r²SCAN+rVV10 in our DFT code relaxed, mostly from a learned potential's proposal. Each element's binding energies are tied to one measured line, so the functionals' agreement on their size shows little, and it's their changes between members that test them. The runs have a frozen core, and on our test molecules r²SCAN's 2p shifts of Al, Si, P and S were on average 6 to 7% larger than all-electron PySCF's, by up to 0.6 eV, and some metals' were off by as large a share or more. A small shift whose initial- and final-state parts nearly cancel can be off by a larger one. A member with unlike atoms of an element gives the sort that its note names. Unless the quantity names an element, that atom can be of another element from one member to the next, as the one that binds comes first. Outside metals each face has its own zero, its vacuum level, so a change of binding energy between faces includes that of their potentials, and spectra wouldn't show it as it stands. Members can differ in their site and coverage, and their own records have the known errors."], "members": [{"member": "bare Cu(111)", "note": "2p3/2 of Si in CH3Cl2Si, bonded to C and 2 Cl, and to Cu of the surface; counted from free SiMeCl3's Si bonded to C and 3 Cl; its sort is unchecked against measurements", "r²SCAN": -3.43, "RPBE": -3.46, "PBEsol": -3.21}, {"member": "bare Mo(110)", "note": "2p3/2 of Si in CH3Si, bonded to C, and to 4 Mo of the surface; counted from free SiMeCl3's Si bonded to C and 3 Cl; its sort is unchecked against measurements", "r²SCAN": -5.8, "RPBE": -5.66, "PBEsol": -5.3}, {"member": "bare Ru(0001)", "note": "2p3/2 of Si in CH3Cl2Si, bonded to C and 2 Cl, and to Ru of the surface; counted from free SiMeCl3's Si bonded to C and 3 Cl; its sort is unchecked against measurements", "r²SCAN": -3.26, "RPBE": -3.24, "PBEsol": -2.99}, {"member": "bare Rh(111)", "note": "2p3/2 of Si in CH3Cl2Si, bonded to C and 2 Cl, and to Rh of the surface; counted from free SiMeCl3's Si bonded to C and 3 Cl; its sort is unchecked against measurements", "r²SCAN": -3.13, "RPBE": -3.1, "PBEsol": -2.84}, {"member": "bare Ir(111)", "note": "2p3/2 of Si in CH3Cl2Si, bonded to C and 2 Cl, and to Ir of the surface; counted from free SiMeCl3's Si bonded to C and 3 Cl; its sort is unchecked against measurements", "r²SCAN": -2.89, "RPBE": -2.89, "PBEsol": -2.67}], "agreement": {"margin": 0.1, "all methods": {"on_each_member's_sign": {"agree": 5, "disagree": 0}, "on_each_pair's_order": {"agree": 10, "disagree": 0}}, "RPBE against r²SCAN": {"on_each_member's_sign": {"agree": 5, "disagree": 0}, "on_each_pair's_order": {"agree": 10, "disagree": 0}, "mean_difference": 0.032, "mean_absolute_difference_as_percent_of_the_mean_size": 1.2, "mean_absolute_difference_in_changes_between_members_as_percent_of_their_mean_size": 6.0}, "PBEsol against r²SCAN": {"on_each_member's_sign": {"agree": 5, "disagree": 0}, "on_each_pair's_order": {"agree": 10, "disagree": 0}, "mean_difference": 0.3, "mean_absolute_difference_as_percent_of_the_mean_size": 8.1, "mean_absolute_difference_in_changes_between_members_as_percent_of_their_mean_size": 10.3}}}, {"quantity": "Cl 2p3/2 binding energy from the Fermi level, in eV", "methods_and_checks": ["Plane-wave PAW DFT in VASP 6.6.1, as the difference of total energies with and without a core hole, corrected on a surface for the hole's periodic images. Each functional takes the same structure, which r²SCAN+rVV10 in our DFT code relaxed, mostly from a learned potential's proposal. Each element's binding energies are tied to one measured line, so the functionals' agreement on their size shows little, and it's their changes between members that test them. The runs have a frozen core, and on our test molecules r²SCAN's 2p shifts of Al, Si, P and S were on average 6 to 7% larger than all-electron PySCF's, by up to 0.6 eV, and some metals' were off by as large a share or more. A small shift whose initial- and final-state parts nearly cancel can be off by a larger one. A member with unlike atoms of an element gives the sort that its note names. Unless the quantity names an element, that atom can be of another element from one member to the next, as the one that binds comes first. Outside metals each face has its own zero, its vacuum level, so a change of binding energy between faces includes that of their potentials, and spectra wouldn't show it as it stands. Members can differ in their site and coverage, and their own records have the known errors."], "members": [{"member": "bare Cu(111)", "note": "2p3/2 of Cl, bonded to 3 Cu of the surface; its sort is unchecked against measurements", "r²SCAN": 198.28, "RPBE": 198.35, "PBEsol": 198.36}, {"member": "bare Mo(110)", "note": "2p3/2 of Cl, bonded to 3 Mo of the surface; its sort is unchecked against measurements", "r²SCAN": 199.48, "RPBE": 199.5, "PBEsol": 199.54}, {"member": "bare Ru(0001)", "note": "2p3/2 of Cl, bonded to 3 Ru of the surface; its sort is unchecked against measurements", "r²SCAN": 198.86, "RPBE": 198.93, "PBEsol": 198.98}, {"member": "bare Rh(111)", "note": "2p3/2 of Cl, bonded to 3 Rh of the surface; its sort is unchecked against measurements", "r²SCAN": 198.64, "RPBE": 198.72, "PBEsol": 198.77}, {"member": "bare Ir(111)", "note": "2p3/2 of Cl, bonded to 3 Ir of the surface; its sort is unchecked against measurements", "r²SCAN": 198.75, "RPBE": 198.83, "PBEsol": 198.88}], "agreement": {"margin": 0.1, "all methods": {"on_each_member's_sign": {"agree": 5, "disagree": 0}, "on_each_pair's_order": {"agree": 9, "disagree": 0, "too_close_to_tell": 1}}, "RPBE against r²SCAN": {"on_each_member's_sign": {"agree": 5, "disagree": 0}, "on_each_pair's_order": {"agree": 9, "disagree": 0, "too_close_to_tell": 1}, "mean_difference": 0.064, "mean_absolute_difference_as_percent_of_the_mean_size": 0.0, "mean_absolute_difference_in_changes_between_members_as_percent_of_their_mean_size": 5.0}, "PBEsol against r²SCAN": {"on_each_member's_sign": {"agree": 5, "disagree": 0}, "on_each_pair's_order": {"agree": 9, "disagree": 0, "too_close_to_tell": 1}, "mean_difference": 0.104, "mean_absolute_difference_as_percent_of_the_mean_size": 0.1, "mean_absolute_difference_in_changes_between_members_as_percent_of_their_mean_size": 7.3}}}, {"quantity": "shift from free SiMeCl3's Cl bonded to Si, in eV", "methods_and_checks": ["Plane-wave PAW DFT in VASP 6.6.1, as the difference of total energies with and without a core hole, corrected on a surface for the hole's periodic images. Each functional takes the same structure, which r²SCAN+rVV10 in our DFT code relaxed, mostly from a learned potential's proposal. Each element's binding energies are tied to one measured line, so the functionals' agreement on their size shows little, and it's their changes between members that test them. The runs have a frozen core, and on our test molecules r²SCAN's 2p shifts of Al, Si, P and S were on average 6 to 7% larger than all-electron PySCF's, by up to 0.6 eV, and some metals' were off by as large a share or more. A small shift whose initial- and final-state parts nearly cancel can be off by a larger one. A member with unlike atoms of an element gives the sort that its note names. Unless the quantity names an element, that atom can be of another element from one member to the next, as the one that binds comes first. Outside metals each face has its own zero, its vacuum level, so a change of binding energy between faces includes that of their potentials, and spectra wouldn't show it as it stands. Members can differ in their site and coverage, and their own records have the known errors."], "members": [{"member": "bare Cu(111)", "note": "2p3/2 of Cl, bonded to 3 Cu of the surface; counted from free SiMeCl3's Cl bonded to Si; its sort is unchecked against measurements", "r²SCAN": -3.14, "RPBE": -3.23, "PBEsol": -2.98}, {"member": "bare Mo(110)", "note": "2p3/2 of Cl, bonded to 3 Mo of the surface; counted from free SiMeCl3's Cl bonded to Si; its sort is unchecked against measurements", "r²SCAN": -2.17, "RPBE": -2.24, "PBEsol": -1.99}, {"member": "bare Ru(0001)", "note": "2p3/2 of Cl, bonded to 3 Ru of the surface; counted from free SiMeCl3's Cl bonded to Si; its sort is unchecked against measurements", "r²SCAN": -2.37, "RPBE": -2.39, "PBEsol": -2.11}, {"member": "bare Rh(111)", "note": "2p3/2 of Cl, bonded to 3 Rh of the surface; counted from free SiMeCl3's Cl bonded to Si; its sort is unchecked against measurements", "r²SCAN": -2.5, "RPBE": -2.49, "PBEsol": -2.2}, {"member": "bare Ir(111)", "note": "2p3/2 of Cl, bonded to 3 Ir of the surface; counted from free SiMeCl3's Cl bonded to Si; its sort is unchecked against measurements", "r²SCAN": -1.97, "RPBE": -2.0, "PBEsol": -1.74}], "agreement": {"margin": 0.1, "all methods": {"on_each_member's_sign": {"agree": 5, "disagree": 0}, "on_each_pair's_order": {"agree": 9, "disagree": 0, "too_close_to_tell": 1}}, "RPBE against r²SCAN": {"on_each_member's_sign": {"agree": 5, "disagree": 0}, "on_each_pair's_order": {"agree": 9, "disagree": 0, "too_close_to_tell": 1}, "mean_difference": -0.04, "mean_absolute_difference_as_percent_of_the_mean_size": 1.8, "mean_absolute_difference_in_changes_between_members_as_percent_of_their_mean_size": 9.4}, "PBEsol against r²SCAN": {"on_each_member's_sign": {"agree": 5, "disagree": 0}, "on_each_pair's_order": {"agree": 9, "disagree": 0, "too_close_to_tell": 1}, "mean_difference": 0.226, "mean_absolute_difference_as_percent_of_the_mean_size": 9.3, "mean_absolute_difference_in_changes_between_members_as_percent_of_their_mean_size": 13.5}}}, {"quantity": "C 1s binding energy from the Fermi level, in eV", "methods_and_checks": ["Plane-wave PAW DFT in VASP 6.6.1, as the difference of total energies with and without a core hole, corrected on a surface for the hole's periodic images. Each functional takes the same structure, which r²SCAN+rVV10 in our DFT code relaxed, mostly from a learned potential's proposal. Each element's binding energies are tied to one measured line, so the functionals' agreement on their size shows little, and it's their changes between members that test them. The runs have a frozen core, and on our test molecules r²SCAN's 2p shifts of Al, Si, P and S were on average 6 to 7% larger than all-electron PySCF's, by up to 0.6 eV, and some metals' were off by as large a share or more. A small shift whose initial- and final-state parts nearly cancel can be off by a larger one. A member with unlike atoms of an element gives the sort that its note names. Unless the quantity names an element, that atom can be of another element from one member to the next, as the one that binds comes first. Outside metals each face has its own zero, its vacuum level, so a change of binding energy between faces includes that of their potentials, and spectra wouldn't show it as it stands. Members can differ in their site and coverage, and their own records have the known errors."], "members": [{"member": "bare Cu(111)", "note": "1s of C in CH3Cl2Si, bonded to 3 H and Si; its sort is unchecked against measurements", "r²SCAN": 283.84, "RPBE": 283.9, "PBEsol": 283.85}, {"member": "bare Mo(110)", "note": "1s of C in CH3Si, bonded to 3 H and Si; its sort is unchecked against measurements", "r²SCAN": 284.05, "RPBE": 284.11, "PBEsol": 284.11}, {"member": "bare Ru(0001)", "note": "1s of C in CH3Cl2Si, bonded to 3 H and Si; its sort is unchecked against measurements", "r²SCAN": 283.98, "RPBE": 284.04, "PBEsol": 283.99}, {"member": "bare Rh(111)", "note": "1s of C in CH3Cl2Si, bonded to 3 H and Si; its sort is unchecked against measurements", "r²SCAN": 284.03, "RPBE": 284.08, "PBEsol": 284.01}, {"member": "bare Ir(111)", "note": "1s of C in CH3Cl2Si, bonded to 3 H and Si; its sort is unchecked against measurements", "r²SCAN": 283.56, "RPBE": 283.64, "PBEsol": 283.59}], "agreement": {"margin": 0.1, "all methods": {"on_each_member's_sign": {"agree": 5, "disagree": 0}, "on_each_pair's_order": {"agree": 7, "disagree": 0, "too_close_to_tell": 3}}, "RPBE against r²SCAN": {"on_each_member's_sign": {"agree": 5, "disagree": 0}, "on_each_pair's_order": {"agree": 7, "disagree": 0, "too_close_to_tell": 3}, "mean_difference": 0.062, "mean_absolute_difference_as_percent_of_the_mean_size": 0.0, "mean_absolute_difference_in_changes_between_members_as_percent_of_their_mean_size": 5.1}, "PBEsol against r²SCAN": {"on_each_member's_sign": {"agree": 5, "disagree": 0}, "on_each_pair's_order": {"agree": 7, "disagree": 0, "too_close_to_tell": 3}, "mean_difference": 0.018, "mean_absolute_difference_as_percent_of_the_mean_size": 0.0, "mean_absolute_difference_in_changes_between_members_as_percent_of_their_mean_size": 15.4}}}, {"quantity": "shift from free SiMeCl3's C bonded to 3 H and Si, in eV", "methods_and_checks": ["Plane-wave PAW DFT in VASP 6.6.1, as the difference of total energies with and without a core hole, corrected on a surface for the hole's periodic images. Each functional takes the same structure, which r²SCAN+rVV10 in our DFT code relaxed, mostly from a learned potential's proposal. Each element's binding energies are tied to one measured line, so the functionals' agreement on their size shows little, and it's their changes between members that test them. The runs have a frozen core, and on our test molecules r²SCAN's 2p shifts of Al, Si, P and S were on average 6 to 7% larger than all-electron PySCF's, by up to 0.6 eV, and some metals' were off by as large a share or more. A small shift whose initial- and final-state parts nearly cancel can be off by a larger one. A member with unlike atoms of an element gives the sort that its note names. Unless the quantity names an element, that atom can be of another element from one member to the next, as the one that binds comes first. Outside metals each face has its own zero, its vacuum level, so a change of binding energy between faces includes that of their potentials, and spectra wouldn't show it as it stands. Members can differ in their site and coverage, and their own records have the known errors."], "members": [{"member": "bare Cu(111)", "note": "1s of C in CH3Cl2Si, bonded to 3 H and Si; counted from free SiMeCl3's C bonded to 3 H and Si; its sort is unchecked against measurements", "r²SCAN": -2.2, "RPBE": -2.33, "PBEsol": -2.16}, {"member": "bare Mo(110)", "note": "1s of C in CH3Si, bonded to 3 H and Si; counted from free SiMeCl3's C bonded to 3 H and Si; its sort is unchecked against measurements", "r²SCAN": -2.21, "RPBE": -2.28, "PBEsol": -2.08}, {"member": "bare Ru(0001)", "note": "1s of C in CH3Cl2Si, bonded to 3 H and Si; counted from free SiMeCl3's C bonded to 3 H and Si; its sort is unchecked against measurements", "r²SCAN": -1.87, "RPBE": -1.93, "PBEsol": -1.77}, {"member": "bare Rh(111)", "note": "1s of C in CH3Cl2Si, bonded to 3 H and Si; counted from free SiMeCl3's C bonded to 3 H and Si; its sort is unchecked against measurements", "r²SCAN": -1.73, "RPBE": -1.79, "PBEsol": -1.63}, {"member": "bare Ir(111)", "note": "1s of C in CH3Cl2Si, bonded to 3 H and Si; counted from free SiMeCl3's C bonded to 3 H and Si; its sort is unchecked against measurements", "r²SCAN": -1.77, "RPBE": -1.84, "PBEsol": -1.7}], "agreement": {"margin": 0.1, "all methods": {"on_each_member's_sign": {"agree": 5, "disagree": 0}, "on_each_pair's_order": {"agree": 7, "disagree": 0, "too_close_to_tell": 3}}, "RPBE against r²SCAN": {"on_each_member's_sign": {"agree": 5, "disagree": 0}, "on_each_pair's_order": {"agree": 7, "disagree": 0, "too_close_to_tell": 3}, "mean_difference": -0.078, "mean_absolute_difference_as_percent_of_the_mean_size": 4.0, "mean_absolute_difference_in_changes_between_members_as_percent_of_their_mean_size": 10.8}, "PBEsol against r²SCAN": {"on_each_member's_sign": {"agree": 5, "disagree": 0}, "on_each_pair's_order": {"agree": 7, "disagree": 0, "too_close_to_tell": 3}, "mean_difference": 0.088, "mean_absolute_difference_as_percent_of_the_mean_size": 4.5, "mean_absolute_difference_in_changes_between_members_as_percent_of_their_mean_size": 15.1}}}, {"quantity": "shift from the substrate's own line, of a surface atom that the species has changed, in eV", "methods_and_checks": ["Plane-wave PAW DFT in VASP 6.6.1, as the difference of total energies with and without a core hole, corrected on a surface for the hole's periodic images. Each functional takes the same structure, which r²SCAN+rVV10 in our DFT code relaxed, mostly from a learned potential's proposal. Each element's binding energies are tied to one measured line, so the functionals' agreement on their size shows little, and it's their changes between members that test them. The runs have a frozen core, and on our test molecules r²SCAN's 2p shifts of Al, Si, P and S were on average 6 to 7% larger than all-electron PySCF's, by up to 0.6 eV, and some metals' were off by as large a share or more. A small shift whose initial- and final-state parts nearly cancel can be off by a larger one. A member with unlike atoms of an element gives the sort that its note names. Unless the quantity names an element, that atom can be of another element from one member to the next, as the one that binds comes first. Outside metals each face has its own zero, its vacuum level, so a change of binding energy between faces includes that of their potentials, and spectra wouldn't show it as it stands. Members can differ in their site and coverage, and their own records have the known errors."], "members": [{"member": "bare Cu(111)", "note": "2p3/2 of surface Cu bonded to 9 Cu, and to Si of the species; its sort is unchecked against measurements", "r²SCAN": 0.44, "RPBE": 0.43, "PBEsol": 0.42}, {"member": "bare Mo(110)", "note": "3d5/2 of surface Mo bonded to 10 Mo, and to Si of the species; its sort is unchecked against measurements", "r²SCAN": -0.29, "RPBE": -0.29, "PBEsol": -0.3}, {"member": "bare Ru(0001)", "note": "3d5/2 of surface Ru bonded to 9 Ru, and to Si of the species; its sort is unchecked against measurements", "r²SCAN": -0.41, "RPBE": -0.4, "PBEsol": -0.41}, {"member": "bare Rh(111)", "note": "3d5/2 of surface Rh bonded to 9 Rh, and to Si of the species; its sort is unchecked against measurements", "r²SCAN": -0.01, "RPBE": -0.06, "PBEsol": -0.11}, {"member": "bare Ir(111)", "note": "4f7/2 of surface Ir bonded to 9 Ir, and to Si of the species; its sort is unchecked against measurements", "r²SCAN": -0.28, "RPBE": -0.28, "PBEsol": -0.3}], "agreement": {"margin": 0.1, "all methods": {"on_each_member's_sign": {"agree": 4, "disagree": 0, "too_close_to_tell": 1}, "on_each_pair's_order": {"agree": 9, "disagree": 0, "too_close_to_tell": 1}}, "RPBE against r²SCAN": {"on_each_member's_sign": {"agree": 4, "disagree": 0, "too_close_to_tell": 1}, "on_each_pair's_order": {"agree": 9, "disagree": 0, "too_close_to_tell": 1}, "mean_difference": -0.01, "mean_absolute_difference_as_percent_of_the_mean_size": 4.9, "mean_absolute_difference_in_changes_between_members_as_percent_of_their_mean_size": 6.6}, "PBEsol against r²SCAN": {"on_each_member's_sign": {"agree": 4, "disagree": 0, "too_close_to_tell": 1}, "on_each_pair's_order": {"agree": 9, "disagree": 0, "too_close_to_tell": 1}, "mean_difference": -0.03, "mean_absolute_difference_as_percent_of_the_mean_size": 10.5, "mean_absolute_difference_in_changes_between_members_as_percent_of_their_mean_size": 10.6}}}]}